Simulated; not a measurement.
{"formula": "Mg2Cr2O7", "space_group": "C2/m", "property": "refractive index and optical absorption", "method": {"name": "r²SCAN+U by independent particles, moved to HSE06's gap, without excitons, local fields, phonons or spin–orbit coupling", "program": "dft", "known_error": "We have no test on magnets, and in our tests on 54 other crystals with direct gaps over 1.2 eV, it missed the refractive index measured below the gap by 3% on average."}, "notes": ["HSE06 can hold up moments and open a false gap in a compound that is really a metal, as many with one d electron or a mixed valence are.", "The onsets share the error of HSE06's gap. In our tests on 44 magnetic insulators of 3d metals, HSE06 missed the measured gap, mostly an edge of absorption, by 0.7 eV on average, and was usually too wide.", "The remaining notes are on the crystal's structure and ground state.", "r²SCAN+U can choose the wrong magnetic order, or give one to a crystal that really has none."], "caution": "Some of these results are doubtful; see the notes after them.", "values": {"refractive_index_at_long_wavelengths": 2.79, "electronic_permittivity": 8.24, "refractive_index_at_589_nm": 1.52, "refractive_index_at_589_nm_by_polarisation": {"at 19° from a": 0.0, "at 30° from c": 2.24, "along b": 2.31}, "birefringence_at_long_wavelengths": 1.456, "birefringence_at_589_nm": 2.312, "abbe_number": null, "onset_of_direct_absorption_at_1_per_μm_eV": 1.03, "onset_above_band_gap_eV": 0.04, "onset_of_direct_absorption_at_10_per_μm_eV": 1.24, "direct_absorption_at_589_nm_per_μm": null, "efficiency_of_an_ideal_solar_cell_0.5_μm_thick_by_direct_absorption_percent": 25.1}, "structure": {"cell": {"a": 6.11, "b": 8.727, "c": 4.923, "beta": 100.75}, "sites": [["Mg", "4g", 0, 0.316, 0], ["Cr", "4i", 0.251, 0, 0.3893], ["O", "2c", 0, 0, 0.5], ["O", "4i", 0.4227, 0, 0.7191], ["O", "8j", 0.2257, 0.1637, 0.2031]], "relaxed_in": "r²SCAN+U (U = 1 eV on Cr)", "starting_structure": "a calculated one from the Alexandria database"}, "ground_state": {"method": "r²SCAN+U", "program": "dft", "energy_above_hull_meV_per_atom": 80, "magnetic_order": "ferromagnetic", "kind_of_order_is_decided_in_this_method": false}, "notes_on_the_results": {"notes": ["Every transition is moved up by 0.55 eV, which makes the least direct gap 1.03 eV, as in HSE06. The band gap in HSE06 is 0.99 eV, and without phonons nothing is absorbed between the two.", "The transition across r²SCAN+U's least direct gap, at Γ, is weak: its Kane energy 2|p|²/m is 0.27 eV, as a mean over polarisations. No transition at that point up to 3.0 eV higher has a mean Kane energy of 1 eV.", "Some polarisation reaches 1 per μm at 1.03 eV, and at 1.22 eV all of them do, a spread of 0.19 eV. The first polarisation lies at 36° from a and the last at 48° from c, 88° apart.", "Up to 8 eV, the mean ε₂, smoothed by 0.1 eV, has peaks of 15 at 1.4 eV and 6.2 at 5.4 eV.", "Light of 589 nm lies above the direct gap, so the index there is the real part of a complex one, which we haven't tested and which can change fast with the wavelength. The mean index rises by 0.1964 from 656 to 486 nm, for an Abbe number of 2.6, which doesn't count, since the crystal absorbs at or near those wavelengths.", "The mean indices, the absorption, its onsets and the efficiency are from n and k averaged over the three principal polarisations, whose permittivities are the eigenvalues of the complex tensor. The electronic permittivity is the mean of those eigenvalues in the static limit, and so needn't be the mean index squared. At 589 nm the three polarisations have indices of 0.00, 2.24 and 2.31, and coefficients 4πk/λ of 52, under 0.01 and under 0.01 per μm. The onsets that are given for single polarisations are for linear ones, which needn't be these. Where the polarisations differ much, a real film or powder can be far from their mean, depending on its grains' size and orientation. For the first polarisation, ε₁ is negative, and a flat face would reflect nearly all of the light, so the coefficient says how fast light dies away inside the crystal, and not how much of a beam is absorbed. No mean absorption is given at that wavelength, since at least one polarisation both absorbs and has a negative ε₁, with a reflectance of over 90%, so its coefficient is no fair measure of its absorption. Strong transitions at lower photon energies push at least one polarisation's ε₁ near or below zero there. Local fields and those transitions' lifetimes would move and weaken that resonance, so the values at this wavelength are only rough.", "Sunlight (AM1.5G) offers 48.9 mA/cm² above the band gap of 0.99 eV, of which a film 500 nm thick on a mirror, with no reflection at its front, absorbs 39.3. With only the radiative loss of a perfect absorber with that gap, a film's efficiency would be 25.1%. That is as uncertain as the absorption near the edge.", "At photon energies where a polarisation has a negative ε₁ and an ε₂ under 0.05, it reflects light and hardly absorbs it, so its k counts as zero in the absorption, the onsets and the efficiency. That holds for a uniform film, and for these smeared lines, which have no far tails. Lines with tails could absorb much of that light, and so could a film of very fine grains, unless all three ε₁ are negative. Counting that k would raise the efficiency from 25.1 to 29.3%.", "The shift exceeds the gap that it corrects, so the strength of the absorption near the edge is uncertain. Where that absorption is strong, the index is uncertain too, even at long wavelengths. In a magnet one shift for all transitions is crude, and those within an ion's own shell, which colour many such crystals, are missing.", "The remaining notes are on the crystal's structure and ground state.", "Another structure of this formula, one built by analogy with a form of Mg₂V₂O₇, in space group P-1, lies 33 meV per atom below the crystal.", "The magnetic order is undecided, since the lowest states are too close to rank with confidence.", "In our tests on oxides of tetravalent or pentavalent Cr, so narrow a gap in r²SCAN with a U was typically a quarter of HSE06's. So it may be several times too narrow, though the only one that we could set against measurement was too wide."]}, "run_times": {"this_property": ["HSE06 single point with band energies, 2 runs (11 atoms, 75 k-points, bands at 5 k-points, spin-polarised): 23 to 36 s each on 16 vCPUs (AMD EPYC).", "PBEsol+U single point, 5 runs (11 atoms, 3×3×3 k-mesh, spin-polarised): 5 to 8 s each on 4 vCPUs (AMD EPYC), summing to 33 s.", "PBEsol+U search for the lowest filling of the orbitals (11 atoms, 3×3×3 k-mesh, spin-polarised, light settings): 30 s on 4 vCPUs (AMD EPYC).", "r²SCAN+U single point with independent-particle optics (11 atoms, 288 k-points, 72-point k-mesh for the optics, 87 bands, k·p interpolation between the k-points, spin-polarised): 33 s on 16 vCPUs (AMD EPYC).", "r²SCAN+U single point with independent-particle optics (11 atoms, 288 k-points, 1 k-point for the optics, 24 empty bands, spin-polarised): 24 s on 16 vCPUs (AMD EPYC).", "Together these used 35 vCPU-minutes."]}}